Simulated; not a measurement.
{"formula": "Ga2O3", "space_group": "R-3c", "property": "a dopant's or impurity's charge states, levels and formation energy", "of": {"defect": "V on Ga's site"}, "series": ["Guests on Ga's site in Ga2O3 (R-3c)", "V on Ga's site in different crystals"], "results": {"r²SCAN": {"method": {"name": "r²SCAN supercell at one k-point, searched from several starting structures in PBEsol, corrected for its size, and set against HSE06's band edges, with the energies of the states that are stable or nearly so from a larger supercell of 190 atoms", "program": "VASP 6.6.1 for the supercells and the alignment of the band edges, and our DFT code for the host's permittivities, gap in HSE06 and competing phases, with our own scripts for the search, the relaxations and the size correction", "known_error": "As it's run here, against 45 measured levels of 3d metals on a site (19 in Si or Ge), this method was 0.21 eV off on average, or 17% of the gap (101% at worst), and mostly too high, where guessing mid-gap is 24% off. Any that it didn't find in the gap (8) count as at its edge. That missed our pass mark, since it often mistook the change from one guest to another. As it's run here, 30 levels of 3d metals were 0.19 eV from measured ones on average, or 22% of their mean depth, and mostly too high. Any that it didn't find in the gap (1) count as at its edge. The tests of the method as it's run here weren't blind: the calculation, and our rules for which values count, were refined after results on those cases had been seen, though nothing was fitted to them. With earlier builds and no larger supercell, a blind test passed our mark on 28 levels of Ti to Cu, nearly all in tetrahedral semiconductors, whose depths were 0.18 eV from measured ones on average (21% of the mean depth), though both in gaps of over 3.5 eV were 0.8 eV too high. Formation energies were checked only for 8 interstitial 3d metals in Si, and were 0.43 eV (16%) from measured ones on average, and mostly too low.", "formation_energies": "They are VASP's, all lowered by 0.12 eV, which is our DFT code's difference from it on single points at a charge of +1, each with its own elements. That is because VASP's PAW files here are lighter."}, "values": {"host_band_gap_in_HSE06_eV": 4.64, "stable_charges": [2, 1, 0], "transition_levels": [{"charges": "+2/+1", "above_valence_band_eV": 2.25, "below_conduction_band_eV": 2.38}, {"charges": "+1/0", "above_valence_band_eV": 3.0, "below_conduction_band_eV": 1.64}], "formation_energy_with_fermi_level_at_valence_band_top_eV": {"+2": -4.99, "+1": -2.74, "0": 0.26, "-1": 4.94}, "formation_energy_with_fermi_level_in_mid_gap_eV": -0.42, "growth_for_these_energies": {"favours_the_defect": "most", "chemical_potentials_from_elements_at_0_K_eV": {"V": -2.21, "Ga": -0.7}, "in_equilibrium_with": ["solid GaVO₃ from our own calculations"]}, "unpaired_electrons": {"+2": 0, "+1": 1, "0": 2}, "capture_of_a_carrier": {"charge_before": 2, "captures": "electron", "zero_phonon_line_eV": 2.38, "relaxation_energy_eV": 1.04, "mean_phonon_energy_meV": 77, "huang_rhys_factor": 13.6, "classical_barrier_to_nonradiative_capture_eV": 0.43, "emission_peak_if_radiative_eV": 1.34, "emission_width_at_300_K_eV": 0.7}}, "bader_charges": {"method": "Bader's partition of r²SCAN's density in our DFT code, on VASP's structures and spins, in units of e. They are usually much smaller than formal charges.", "by_the_cell's_charge": {"+2": {"guest": 2.37, "atom_that_it_replaces": 2.01, "nearest_neighbours": [{"element": "O", "count": 6, "mean_charge": -1.21, "in_the_perfect_crystal": -1.34}]}, "+1": {"guest": 2.2, "atom_that_it_replaces": 2.01, "nearest_neighbours": [{"element": "O", "count": 6, "mean_charge": -1.28, "in_the_perfect_crystal": -1.34}]}, "0": {"guest": 1.94, "atom_that_it_replaces": 2.01, "nearest_neighbours": [{"element": "O", "count": 6, "mean_charge": -1.33, "in_the_perfect_crystal": -1.34}]}}}, "second_code": {"method": "Our DFT code repeated the stable states in r²SCAN as single points on VASP's structures and spins, with its own PAW files and its own energies of the elements. It then searched each for a lower electronic state, with the spin free and the atoms held. The structures, the band edges, any change in a larger supercell and any hydrogen-like estimate are taken from the first calculation, so those aren't checked.", "levels_above_valence_band": {"(+2/+1)": {"VASP_eV": 2.25, "dft_eV": 2.31, "difference_as_percent_of_the_gap": 1.2}, "(+1/0)": {"VASP_eV": 3.0, "dft_eV": 3.03, "difference_as_percent_of_the_gap": 0.8}}, "formation_energy_from_the_elements_in_mid_gap": {"VASP_eV": -1.81, "dft_eV": -1.93, "difference_as_percent": -6.6}, "search_by_charge": {"+2": "It found no state more than 0.05 eV lower.", "+1": "It found no state more than 0.05 eV lower.", "0": "It found no state more than 0.05 eV lower."}}, "g0w0": {"method": "Our DFT code ran G₀W₀ from r²SCAN, without spin–orbit coupling, on the host's own cell, with a k-mesh of 3×3×3, and on the defect's closed shells, with the supercell's 80 sites and one k-point. A closed shell's quasiparticle gives the level with the atoms held, and our own code corrects that for the cell's size, taking its charge as a point. VASP's energy of the relaxation that follows is added where an electron leaves, and subtracted where one arrives. A level that takes several electrons at once is the mean of its steps. These levels weren't converged in the cell's size or checked against measurements, and a d or f level can depend strongly on the functional from which G₀W₀ starts.", "host's_gap_eV": 5.32, "levels": {"(+2/+1)": {"r²SCAN's_level_as_percent_of_HSE06's_gap": 49, "G₀W₀'s_level_above_its_valence_band_eV": 2.28, "as_percent_of_its_gap": 43, "steps": [{"from_charge": 2, "to_charge": 1, "G₀W₀'s_level_with_the_atoms_held_eV": 3.34, "r²SCAN's_relaxation_energy_eV": 1.04, "change_in_a_larger_supercell_eV": -0.01}]}}}}, "HSE06": {"method": {"name": "HSE06 supercell at one k-point, with the atoms relaxed from where r²SCAN left them after a search in PBEsol, and corrected for its size, with r²SCAN's changes of energy in a larger supercell of 190 atoms", "program": "Our DFT code, after the semilocal runs in VASP 6.6.1, with our own scripts for the search, the relaxations and the size correction", "known_error": "As it's run here, against 45 measured levels of 3d metals on a site (19 in Si or Ge), this method was 0.18 eV off on average, or 16% of the gap (101% at worst), where guessing mid-gap is 24% off. Any that it didn't find in the gap (7) count as at its edge. That missed our pass mark, since it often mistook the change from one guest to another. As it's run here, 30 levels of 3d metals were 0.18 eV from measured ones on average, or 21% of their mean depth. Any that it didn't find in the gap (5) count as at its edge. The tests of the method as it's run here weren't blind: the calculation, and our rules for which values count, were refined after results on those cases had been seen, though nothing was fitted to them."}, "values": {"host_band_gap_eV": 4.64, "stable_charges": [2, 1, 0, -1], "transition_levels": [{"charges": "+2/+1", "above_valence_band_eV": 1.81, "below_conduction_band_eV": 2.83}, {"charges": "+1/0", "above_valence_band_eV": 2.64, "below_conduction_band_eV": 2.0}, {"charges": "0/-1", "above_valence_band_eV": 4.62, "below_conduction_band_eV": 0.02}], "capture_of_a_carrier": {"charge_before": 0, "captures": "hole", "zero_phonon_line_eV": 2.64, "relaxation_energy_eV": 1.1, "mean_phonon_energy_meV": 72, "huang_rhys_factor": 15.3, "classical_barrier_to_nonradiative_capture_eV": 0.54, "emission_peak_if_radiative_eV": 1.54, "emission_width_at_300_K_eV": 0.7}}}, "DD-RSH-CAM": {"method": {"name": "DD-RSH-CAM supercell at one k-point, with the atoms relaxed from where r²SCAN left them after a search in PBEsol, and corrected for its size, with r²SCAN's changes of energy in a larger supercell of 190 atoms", "program": "Our DFT code, after the semilocal runs in VASP 6.6.1, with our own scripts for the search, the relaxations and the size correction", "known_error": "As it's run here, against 42 measured levels of 3d metals on a site (19 in Si or Ge), this method was 0.23 eV off on average, or 19% of the gap (89% at worst), where guessing mid-gap is 24% off. Any that it didn't find in the gap (7) count as at its edge. That missed our pass mark, since it often mistook the change from one guest to another. It gave no value for 3 more. As it's run here, 27 levels of 3d metals were 0.44 eV from measured ones on average, or 51% of their mean depth. We count that as a miss. Any that it didn't find in the gap (7) count as at its edge. It gave no value for 3 more, which may be the harder ones. The tests of the method as it's run here weren't blind: the calculation, and our rules for which values count, were refined after results on those cases had been seen, though nothing was fitted to them."}, "values": {"host_band_gap_eV": 5.89, "stable_charges": [2, 1, 0, -1], "transition_levels": [{"charges": "+2/+1", "above_valence_band_eV": 1.97, "below_conduction_band_eV": 3.92}, {"charges": "+1/0", "above_valence_band_eV": 2.95, "below_conduction_band_eV": 2.95}, {"charges": "0/-1", "above_valence_band_eV": 5.4, "below_conduction_band_eV": 0.5}], "capture_of_a_carrier": {"charge_before": 0, "captures": "hole", "zero_phonon_line_eV": 2.95, "relaxation_energy_eV": 1.24, "mean_phonon_energy_meV": 73, "huang_rhys_factor": 16.9, "classical_barrier_to_nonradiative_capture_eV": 0.58, "emission_peak_if_radiative_eV": 1.7, "emission_width_at_300_K_eV": 0.75}}}}, "agreement": "The functionals r²SCAN, HSE06 and DD-RSH-CAM agree that this defect can turn positive (a donor level), but not on whether it can also turn negative (an acceptor level): in r²SCAN it is stable at a charge of +2, +1 and 0; in HSE06 and DD-RSH-CAM at +2, +1, 0 and −1. A level counts here however deep it is, and needn't dope the crystal. Of the levels that can be compared, (+2/+1) differs most: r²SCAN, HSE06 and DD-RSH-CAM put it 48%, 39% and 33% of the way up their gaps, and differ by 15% of the gap. These results aren't independent: the hybrids start from r²SCAN's structures and spins, or from each other's, and try no other charge, and r²SCAN takes HSE06's band edges.", "formation_energy_from_the_elements_in_mid_gap": {"about": "The guest comes from its element at 0 K, and any atom that it replaces returns to its own, so no compound limits their chemical potentials. The Fermi level is in the middle of HSE06's gap, and each method has its own lowest charge there. The elements have r²SCAN's structures and magnetic orders in each method, but for weak moments and moves worth under 0.05 eV, and any change that r²SCAN found in a larger supercell is added in each. Unless it's noted otherwise, the r²SCAN and rev-vdW-DF2 values are VASP's, shifted by our DFT code's difference from it on single points in r²SCAN. The HSE06 value comes from the same code and supercells as its levels, with no dispersion forces. The rev-vdW-DF2 value comes from single points in VASP on r²SCAN's structures and spins, at each charge within 0.5 eV of the lowest in r²SCAN. HSE06's and rev-vdW-DF2's formation energies haven't been checked against measurements. The charge in mid-gap is +1 in r²SCAN, +1 in HSE06, +2 in rev-vdW-DF2. HSE06's value rests on elemental V, and a hybrid is poorly suited to a metal with partly filled d bands.", "r²SCAN": {"program": "VASP, shifted towards our DFT code", "charge": 1, "energy_eV": -1.93}, "HSE06": {"program": "our DFT code", "charge": 1, "energy_eV": -2.34, "by_charge_with_fermi_level_at_valence_band_top_eV": {"+2": -6.47, "+1": -4.66, "0": -2.02, "−1": 2.59}}, "rev-vdW-DF2": {"program": "VASP, shifted towards our DFT code", "charge": 2, "energy_eV": -1.97}, "agreement": {"on_the_sign": "they agree", "spread_eV": 0.41, "spread_as_percent_of_the_mean_size": 20}}, "explaining_quantities": {"about": "These are for the first supercell, and the charges that came out stable, except those whose energy is only an estimate. Each functional relaxes from the last one's structure, and stops once it's predicted to gain under 8 meV more (16 in r²SCAN, after its first step), so distances may be a few hundredths of an Å off its own minimum, or still the last one's. One k-point can split bonds that should be equal, by as much as 6% for a soft centre in a narrow gap, and so a splitting of that size doesn't show a real distortion. A guest's move off its site may be false too. Orbitals are Kohn–Sham ones at the supercell's one k-point, which misses the band edges, and count from that functional's own valence-band top with no correction for the cell's charge, so they aren't transition levels. The nearest atoms needn't all be bonded.", "host_band_edges_on_r²SCAN's_structure_with_the_mean_potentials_aligned": {"r²SCAN": {"valence_band_top_eV": 0.0, "conduction_band_bottom_eV": 3.54}, "HSE06": {"valence_band_top_eV": -0.8, "conduction_band_bottom_eV": 3.83}}, "host_static_permittivity_in_r²SCAN_principal_values": [12.3, 12.3, 18.1], "r²SCAN": {"moments_and_shares": "within VASP's atomic spheres", "nearest_atoms_of_the_replaced_atom_Å": {"O": [1.93, 1.93, 1.93, 2.07, 2.07, 2.07]}, "by_charge": {"+2": {"nearest_atoms_Å": {"O": [1.77, 1.77, 1.77, 2.05, 2.05, 2.05]}, "guest_off_its_site_Å": 0.01, "largest_move_of_a_host_atom_Å": 0.17, "the_cell's_moment_μB": 0, "highest_filled_orbital": {"eV": -0.16, "percent_on_the_guest": 0}, "lowest_empty_orbital": {"eV": 2.24, "percent_on_the_guest": 78}}, "+1": {"nearest_atoms_Å": {"O": [1.8, 1.9, 1.93, 2.02, 2.05, 2.05]}, "guest_off_its_site_Å": 0.06, "largest_move_of_a_host_atom_Å": 0.13, "the_cell's_moment_μB": 1, "moment_on_the_guest_μB": 0.98, "highest_filled_orbital": {"eV": 1.58, "percent_on_the_guest": 78}, "lowest_empty_orbital": {"eV": 2.48, "percent_on_the_guest": 81}}, "0": {"nearest_atoms_Å": {"O": [1.97, 1.97, 1.98, 2.07, 2.07, 2.07]}, "guest_off_its_site_Å": 0.04, "largest_move_of_a_host_atom_Å": 0.03, "the_cell's_moment_μB": 2, "moment_on_the_guest_μB": 1.83, "highest_filled_orbital": {"eV": 2.37, "percent_on_the_guest": 84}, "lowest_empty_orbital": {"eV": 3.54, "percent_on_the_guest": 88}}}}, "HSE06": {"moments_and_shares": "Hirshfeld's and Voronoi's, in our DFT code", "nearest_atoms_of_the_replaced_atom_Å": {"O": [1.93, 1.93, 1.93, 2.07, 2.07, 2.07]}, "by_charge": {"+2": {"nearest_atoms_Å": {"O": [1.73, 1.73, 1.74, 2.05, 2.05, 2.05]}, "guest_off_its_site_Å": 0.0, "largest_move_of_a_host_atom_Å": 0.21, "the_cell's_moment_μB": 0, "highest_filled_orbital": {"eV": -0.16, "percent_on_the_guest": 0}, "lowest_empty_orbital": {"eV": 3.75, "percent_on_the_guest": 69}}, "+1": {"nearest_atoms_Å": {"O": [1.76, 1.88, 1.92, 2.0, 2.04, 2.04]}, "guest_off_its_site_Å": 0.06, "largest_move_of_a_host_atom_Å": 0.15, "the_cell's_moment_μB": 1, "moment_on_the_guest_μB": 0.93, "highest_filled_orbital": {"eV": 0.83, "percent_on_the_guest": 58}, "lowest_empty_orbital": {"eV": 4.06, "percent_on_the_guest": 74}}, "0": {"nearest_atoms_Å": {"O": [1.96, 1.96, 1.97, 2.05, 2.06, 2.06]}, "guest_off_its_site_Å": 0.04, "largest_move_of_a_host_atom_Å": 0.03, "the_cell's_moment_μB": 2, "moment_on_the_guest_μB": 1.78, "highest_filled_orbital": {"eV": 1.77, "percent_on_the_guest": 72}, "lowest_empty_orbital": {"eV": 5.33, "percent_on_the_guest": 78}}, "-1": {"nearest_atoms_Å": {"O": [2.06, 2.06, 2.06, 2.12, 2.12, 2.12]}, "guest_off_its_site_Å": 0.05, "largest_move_of_a_host_atom_Å": 0.12, "the_cell's_moment_μB": 3, "moment_on_the_guest_μB": 2.6, "highest_filled_orbital": {"eV": 4.01, "percent_on_the_guest": 82}, "lowest_empty_orbital": {"eV": 5.94, "percent_on_the_guest": 0}}}}, "DD-RSH-CAM": {"moments_and_shares": "Hirshfeld's and Voronoi's, in our DFT code", "nearest_atoms_of_the_replaced_atom_Å": {"O": [1.93, 1.93, 1.93, 2.07, 2.07, 2.07]}, "by_charge": {"+2": {"nearest_atoms_Å": {"O": [1.72, 1.72, 1.73, 2.04, 2.04, 2.04]}, "guest_off_its_site_Å": 0.0, "largest_move_of_a_host_atom_Å": 0.22, "the_cell's_moment_μB": 0, "highest_filled_orbital": {"eV": -0.17, "percent_on_the_guest": 0}, "lowest_empty_orbital": {"eV": 5.34, "percent_on_the_guest": 69}}, "+1": {"nearest_atoms_Å": {"O": [1.76, 1.89, 1.93, 1.99, 2.03, 2.03]}, "guest_off_its_site_Å": 0.07, "largest_move_of_a_host_atom_Å": 0.16, "the_cell's_moment_μB": 1, "moment_on_the_guest_μB": 0.95, "highest_filled_orbital": {"eV": 0.08, "percent_on_the_guest": 28}, "lowest_empty_orbital": {"eV": 5.77, "percent_on_the_guest": 74}}, "0": {"nearest_atoms_Å": {"O": [1.97, 1.97, 1.97, 2.06, 2.06, 2.06]}, "guest_off_its_site_Å": 0.03, "largest_move_of_a_host_atom_Å": 0.03, "the_cell's_moment_μB": 2, "moment_on_the_guest_μB": 1.81, "highest_filled_orbital": {"eV": 0.85, "percent_on_the_guest": 58}, "lowest_empty_orbital": {"eV": 7.17, "percent_on_the_guest": 11}}, "-1": {"nearest_atoms_Å": {"O": [2.08, 2.08, 2.08, 2.13, 2.13, 2.13]}, "guest_off_its_site_Å": 0.04, "largest_move_of_a_host_atom_Å": 0.14, "the_cell's_moment_μB": 3, "moment_on_the_guest_μB": 2.65, "highest_filled_orbital": {"eV": 3.48, "percent_on_the_guest": 82}, "lowest_empty_orbital": {"eV": 7.26, "percent_on_the_guest": 0}}}}}, "structure": {"host": {"relaxed_in": "r²SCAN", "relaxed_by": "our DFT code", "cell": {"a": 4.986, "c": 13.444}, "sites": [["Ga", "12c", 0, 0, 0.1446], ["O", "18e", 0.3036, 0, 0.25]], "starting_structure": "a measured one from the Crystallography Open Database"}, "defect_in_r²SCAN": {"supercell_vectors_Å": [[-4.986, -8.635, 0.0], [-9.971, 0.0, 0.0], [-4.986, -2.878, -8.962]], "the_16_nearest_atoms_from_the_guest_by_charge_Å": {"+2": [["O", 0.75, -1.4, -0.77], ["O", 0.84, 1.35, -0.78], ["O", -1.59, 0.06, -0.78], ["O", 1.49, 0.02, 1.4], ["O", -0.76, 1.28, 1.41], ["O", -0.73, -1.3, 1.41], ["Ga", 0.0, 0.0, 2.89], ["Ga", -2.52, 1.49, 0.63], ["Ga", -0.03, -2.93, 0.63], ["Ga", 2.56, 1.44, 0.63], ["O", 3.24, 0.16, -0.82], ["O", -1.48, -2.88, -0.82], ["O", -1.75, 2.73, -0.82], ["Ga", 2.54, -1.42, -1.7], ["Ga", -2.5, -1.49, -1.7], ["Ga", -0.04, 2.91, -1.7]], "+1": [["O", 0.72, -1.42, -0.84], ["O", 0.9, 1.45, -0.83], ["O", -1.72, 0.15, -0.86], ["O", 1.47, 0.04, 1.37], ["O", -0.79, 1.31, 1.37], ["O", -0.79, -1.29, 1.39], ["Ga", -0.04, 0.02, 2.84], ["Ga", 2.48, 1.48, 0.56], ["Ga", -0.07, -2.89, 0.59], ["Ga", -2.54, 1.48, 0.55], ["O", 3.21, 0.17, -0.87], ["O", -1.52, -2.85, -0.85], ["Ga", 2.5, -1.4, -1.73], ["Ga", -2.53, -1.42, -1.69], ["Ga", -0.05, 2.91, -1.7], ["O", -1.78, 2.78, -0.86]], "0": [["O", -1.76, 0.13, -0.88], ["O", 0.77, -1.59, -0.88], ["O", 0.99, 1.47, -0.88], ["O", 1.53, 0.0, 1.39], ["O", -0.76, -1.33, 1.4], ["O", -0.76, 1.33, 1.4], ["Ga", 0.0, 0.0, 2.82], ["Ga", 0.0, -2.88, 0.55], ["Ga", -2.5, 1.45, 0.55], ["Ga", 2.5, 1.44, 0.55], ["Ga", -2.5, -1.44, -1.69], ["Ga", 2.5, -1.44, -1.69], ["Ga", 0.0, 2.89, -1.69], ["O", -1.51, -2.88, -0.86], ["O", 3.25, 0.14, -0.86], ["O", -1.74, 2.75, -0.86]]}}}, "notes": {"on all the methods": ["Charges from +2 to −2 were calculated, in a supercell of 80 atoms whose images lie 10.0 Å apart. There, at one mean-value k-point, away from Γ, VASP relaxed 53 defect structures with PBEsol, and then, with r²SCAN, the best at each charge that the defect held. A relaxation stops, often at its first step in the second functional, once it is predicted to gain under 4 meV more in the first or 8 meV in the second (16 after its first step), and that gain is counted. One that runs out of steps may have up to 50 meV left. The size correction (after Kumagai and Oba) uses a static permittivity of 12.3 to 18.1 by axis. Of the structures in PBEsol, 24 began from random distortions, at charges of +2, +1, 0 and −1. Where PBEsol left other forms near the best there, the lowest few were relaxed in r²SCAN too. That stage found no clearly lower state that is counted.", "Only the nearest neighbours are listed, so longer bonds may be left out.", "Every value leaves out spin–orbit coupling, which in r²SCAN hardly changes the host's gap.", "The host was relaxed with its symmetry kept. On a coarser k-mesh that both codes took, VASP's gap with the supercell's PAW files differs from our DFT code's in HSE06 by −0.019 eV (−0.4%), and in DD-RSH-CAM by −0.041 eV (−0.7%). The conduction-band bottom is set by our DFT code's gap, so depths below it from VASP's cells would change by as much against VASP's own.", "DD-RSH-CAM's share of exact exchange comes from the electronic permittivity in r²SCAN, and wasn't made self-consistent. Fitted to the screening in the random-phase approximation on r²SCAN's bands, its inverse range is 1.53 Å⁻¹.", "The search can still miss a lower structure. In 91 settled defects of a random sample, twelve further random starting structures at each charge that they held lowered the least energy at some Fermi level by over 0.1 eV in 11, in r²SCAN's first supercell. The median of those falls was 0.4 eV (17% of the gap), and the largest 1.9 eV. Counting unstable charges too, 27 of 424 states fell by over 0.1 eV. This record's values include no such further random structures.", "To scale any error here, 0.1 eV is 2.2% of this crystal's gap in HSE06. The tests and other runs of ours that the methods' notes cite mostly used earlier builds of the programs."], "on r²SCAN": ["Aligned by the mean electrostatic potential, HSE06's valence-band top lies 0.80 eV below r²SCAN's, and its conduction-band bottom 0.29 eV above r²SCAN's, whose gap is 3.54 eV with the supercell's settings. Unless it is said below, a deep level stays put while those edges move, so its depth changes by that edge's shift.", "With r²SCAN, VASP also relaxed the states that are stable or nearly so in a larger supercell, of 190 atoms whose images lie 13.3 Å apart, and corrected them likewise. That changed their energies by +0.02 eV at +2, 0.00 eV at +1, 0.00 eV at 0 and −0.08 eV at −1. The results include those changes, while the structures and the relaxation that follows a capture are the first cell's. Any other charge takes the change of the nearest one that was repeated. Counting from the valence-band top, the first cell alone gave (+2/+1) at 2.27 eV; (+1/0) at 3.00 eV.", "No negative state was found to be stable in the gap (though the crossing (0/−1) lies only 0.04 eV inside the conduction band).", "At a charge of +2, it has 6 O at 1.77 to 2.05 Å, where Ga had 6 O at 1.93 to 2.07 Å. At a charge of +1, with one unpaired electron and 89% of the atoms' spin on one V, it has 6 O at 1.80 to 2.05 Å, where Ga had 6 O at 1.93 to 2.07 Å. At a charge of 0, with two unpaired electrons and 97% of the atoms' spin on one V, it has 6 O at 1.97 to 2.07 Å, where Ga had 6 O at 1.93 to 2.07 Å.", "At a charge of +2 the defect can capture an electron from the conduction-band bottom, which frees 2.38 eV. The atoms then move, by 1.6 amu^½ Å in mass-weighted distance, and give 1.04 eV to phonons, so the emission peaks at 1.34 eV. Of that relaxation, 0.36 eV is the correction for the cell's size, mostly for the ions' polarisation beyond it. The motion and its forces are only those within the cell. By the forces that set off that motion, the phonons' mean energy is 77 meV, and so the Huang–Rhys factor is 14. That makes the band 0.67 eV wide at half its height in the cold, and 0.70 eV at 300 K. The two states' parabolas cross 0.43 eV up, which is the classical barrier to capture without light. Any error in HSE06's gap passes into these energies. Stiff modes rule the phonons' mean energy, so the Huang–Rhys factor is a lower bound. This isn't the light of a transition within V's own d or f shells, which wasn't calculated. In our tests of an earlier version of this method in GaN, emission peaks were 0.15 to 0.9 eV too low, or 4 to 26% of its gap.", "Where V has a partly filled d or f shell, its levels are less sure, since r²SCAN misplaces such a shell.", "O₂ is taken as no richer than at 1000 K and 1 bar, and all else is at 0 K. With the Fermi level less than 2.74 eV above the valence-band top its energy is below zero, so it would form until it had pushed the Fermi level back.", "HSE06 often makes so wide a gap too narrow, by a few tenths of an eV or, in the widest, by over 2 eV, so levels may lie further from one edge or both than is given, and one just inside the true gap may be missed. The edges' error also passes into the formation energies of charged states, and of those with a shallow or localised carrier.", "The chemical potentials rest on energies at 0 K in r²SCAN, by our DFT code, of the elements, the host and any competing phases, each relaxed within its symmetry and searched for lower magnetic states in small cells. Those phases were picked from lists of known and predicted crystals by earlier calculations and learned potentials' estimates, so one may have been missed. Unmeasured cells that seem to be only the host with a little of the guest weren't counted.", "The formation energy depends only on the difference between the two chemical potentials, and other pairs may give the same.", "The potentials depend on a compound of which our lists have no measured structure. If it isn't really so stable, the defect would usually cost less."], "on HSE06": ["Our DFT code then relaxed the perfect cell and four of the defect's structures in HSE06, on the same lattice. The perfect cell's atoms hardly moved. The valence-band top and the gap of 4.64 eV are HSE06's by our DFT code for the crystal's own cell, whose atoms were relaxed likewise, but on a k-mesh and with its symmetry kept. That hardly changed the gap.", "At each structure's end our DFT code searched for a lower electronic state, with the net spin free. The atoms were held in that search, so it can miss a state that is lower only once they have moved. For the states that count it found none more than 0.03 eV lower.", "With r²SCAN, VASP also relaxed the states that are stable or nearly so in a larger supercell, of 190 atoms whose images lie 13.3 Å apart, and corrected them likewise. That changed their energies by +0.02 eV at +2, 0.00 eV at +1, 0.00 eV at 0 and −0.08 eV at −1. HSE06 wasn't run in that cell, and its energies at those charges are given the same changes. Any other charge takes the change of the nearest one that was repeated.", "As the Fermi level rises through the gap, the defect's charge goes from +2 to +1, then 0, then −1. (+2/+1) lies 1.81 eV above the valence-band top and 2.83 eV below the conduction-band bottom. (+1/0) lies 2.64 eV above the valence-band top and 2.00 eV below the conduction-band bottom. (0/−1) lies 4.62 eV above the valence-band top and 0.02 eV below the conduction-band bottom.", "Counting from the valence-band top, the study from r²SCAN's energies, in the same gap, has (+2/+1) at 2.25 eV; (+1/0) at 3.00 eV.", "At a charge of +2, it has 6 O at 1.73 to 2.05 Å, where Ga had 6 O at 1.93 to 2.07 Å. At a charge of +1, with one unpaired electron and 86% of the atoms' spin on one V, it has 6 O at 1.76 to 2.04 Å, where Ga had 6 O at 1.93 to 2.07 Å. At a charge of 0, with two unpaired electrons and 89% of the atoms' spin on one V, it has 6 O at 1.96 to 2.06 Å, where Ga had 6 O at 1.93 to 2.07 Å. At a charge of −1, with three unpaired electrons and 86% of the atoms' spin on one V, it has 6 O at 2.06 to 2.12 Å, where Ga had 6 O at 1.93 to 2.07 Å.", "The defect's own relaxation in HSE06 gained 0.07 eV at +2, 0.03 eV at +1, 0.01 eV at 0 and 0.02 eV at −1.", "At a charge of 0 the defect can capture a hole from the valence-band top, which frees 2.64 eV. The atoms then move, by 1.5 amu^½ Å in mass-weighted distance, and give 1.10 eV to phonons, so the emission peaks at 1.54 eV. Of that relaxation, 0.39 eV is the correction for the cell's size, mostly for the ions' polarisation beyond it. The motion and its forces are only those within the cell. By the forces that set off that motion, the phonons' mean energy is 72 meV, and so the Huang–Rhys factor is 15. That makes the band 0.66 eV wide at half its height in the cold, and 0.70 eV at 300 K. The two states' parabolas cross 0.54 eV up, which is the classical barrier to capture without light. Any error in HSE06's gap passes into these energies. Stiff modes rule the phonons' mean energy, so the Huang–Rhys factor is a lower bound. This isn't the light of a transition within V's own d or f shells, which wasn't calculated. This hybrid's light, as it's calculated here, wasn't checked against measurement.", "Where V has a partly filled d or f shell, its levels are less sure, since its starting structures and spins come from semilocal functionals, and a hybrid too can misplace such a shell.", "The level (0/−1) lies so near the conduction-band bottom that the charge −1 may not be stable. HSE06 often makes so wide a gap too narrow, by a few tenths of an eV or, in the widest, by over 2 eV, so levels may lie further from one edge or both than is given, and one just inside the true gap may be missed."], "on DD-RSH-CAM": ["Our DFT code then relaxed the perfect cell and four of the defect's structures in DD-RSH-CAM, on the same lattice. The perfect cell's atoms moved by up to 0.01 Å, which gained 0.00 eV, and the defect's structures were given the same moves beforehand. The valence-band top and the gap of 5.89 eV are DD-RSH-CAM's by our DFT code for the crystal's own cell, whose atoms were relaxed likewise, but on a k-mesh and with its symmetry kept. That hardly changed the gap. DD-RSH-CAM's share of exact exchange falls from 100% at short range to 25% at long range, which is the inverse of the crystal's electronic permittivity, and is half way between at 0.3 Å.", "At each structure's end our DFT code searched for a lower electronic state, with the net spin free. The atoms were held in that search, so it can miss a state that is lower only once they have moved. For the states that count it found none more than 0.03 eV lower.", "With r²SCAN, VASP also relaxed the states that are stable or nearly so in a larger supercell, of 190 atoms whose images lie 13.3 Å apart, and corrected them likewise. That changed their energies by +0.02 eV at +2, 0.00 eV at +1, 0.00 eV at 0 and −0.08 eV at −1. DD-RSH-CAM wasn't run in that cell, and its energies at those charges are given the same changes. Any other charge takes the change of the nearest one that was repeated.", "As the Fermi level rises through the gap, the defect's charge goes from +2 to +1, then 0, then −1. (+2/+1) lies 1.97 eV above the valence-band top and 3.92 eV below the conduction-band bottom. (+1/0) lies 2.95 eV above the valence-band top and 2.95 eV below the conduction-band bottom. (0/−1) lies 5.40 eV above the valence-band top and 0.50 eV below the conduction-band bottom.", "Counting from the valence-band top, the study from r²SCAN's energies, in HSE06's gap of 4.6 eV, has (+2/+1) at 2.25 eV; (+1/0) at 3.00 eV. That puts (+2/+1) 2.38 eV and (+1/0) 1.64 eV below HSE06's conduction-band bottom.", "At a charge of +2, it has 6 O at 1.72 to 2.04 Å, where Ga had 6 O at 1.93 to 2.07 Å. At a charge of +1, with one unpaired electron and 87% of the atoms' spin on one V, it has 6 O at 1.76 to 2.03 Å, where Ga had 6 O at 1.93 to 2.07 Å. At a charge of 0, with two unpaired electrons and 91% of the atoms' spin on one V, it has 6 O at 1.97 to 2.06 Å, where Ga had 6 O at 1.93 to 2.07 Å. At a charge of −1, with three unpaired electrons and 88% of the atoms' spin on one V, it has 6 O at 2.08 to 2.13 Å, where Ga had 6 O at 1.93 to 2.07 Å.", "The defect's own relaxation in DD-RSH-CAM gained 0.14 eV at +2, 0.05 eV at +1, 0.01 eV at 0 and 0.04 eV at −1.", "At a charge of 0 the defect can capture a hole from the valence-band top, which frees 2.95 eV. The atoms then move, by 1.6 amu^½ Å in mass-weighted distance, and give 1.24 eV to phonons, so the emission peaks at 1.70 eV. Of that relaxation, 0.41 eV is the correction for the cell's size, mostly for the ions' polarisation beyond it. The motion and its forces are only those within the cell. By the forces that set off that motion, the phonons' mean energy is 73 meV, and so the Huang–Rhys factor is 17. That makes the band 0.71 eV wide at half its height in the cold, and 0.75 eV at 300 K. The two states' parabolas cross 0.58 eV up, which is the classical barrier to capture without light. Any error in DD-RSH-CAM's gap passes into these energies. Stiff modes rule the phonons' mean energy, so the Huang–Rhys factor is a lower bound. This isn't the light of a transition within V's own d or f shells, which wasn't calculated. This hybrid's light, as it's calculated here, wasn't checked against measurement.", "Where V has a partly filled d or f shell, its levels are less sure, since its starting structures and spins come from semilocal functionals, and a hybrid too can misplace such a shell.", "In our tests on oxides of Zn, Cd or main-group metals, DD-RSH-CAM's gap was usually wider than the measured one, in nine of them by 0.7 eV on average. So this gap may be too wide, and levels may lie nearer one edge or both than is given."]}, "run_times": ["HSE06 single point, with a search for lower states, in our DFT code, 2 runs (80 atoms): 212 to 2,669 s each on 8 vCPUs (AMD EPYC, Intel Xeon).", "HSE06 relaxation, with a search for lower states, in our DFT code, 5 runs (80 atoms): 111 to 1,584 s each on 8 vCPUs (AMD EPYC, Intel Xeon).", "HSE06 band edges of the host in our DFT code (10 atoms): 11 s on 16 vCPUs (AMD EPYC).", "HSE06 relaxation of the host's own cell in our DFT code (10 atoms): 19 s on 8 vCPUs (AMD EPYC).", "DD-RSH-CAM single point, with a search for lower states, in our DFT code, 2 runs (80 atoms): 341 to 4,795 s each on 8 vCPUs (AMD EPYC, Intel Xeon).", "DD-RSH-CAM relaxation, with a search for lower states, in our DFT code, 5 runs (80 atoms): 235 to 1,901 s each on 8 vCPUs (AMD EPYC, Intel Xeon).", "DD-RSH-CAM band edges of the host in our DFT code (10 atoms): 16 s on 16 vCPUs (AMD EPYC).", "DD-RSH-CAM relaxation of the host's own cell in our DFT code (10 atoms): 51 s on 8 vCPUs (AMD EPYC).", "DD-RSH-CAM band edges of the host in our DFT code (10 atoms): 34 s on 8 vCPUs (AMD EPYC).", "HSE06 single point of a reference in our DFT code, 2 runs (1 to 4 atoms): 21 to 37 s each on 8 vCPUs (AMD EPYC).", "r²SCAN single point, with a search for lower states, in our DFT code, 4 runs (80 atoms): 33 to 239 s each on 8 vCPUs (AMD EPYC, Intel Xeon).", "r²SCAN single point of a reference in our DFT code, 2 runs (1 to 4 atoms): 3 to 4 s each on 8 vCPUs (AMD EPYC).", "G₀W₀ of the host in our DFT code (10 atoms): 5 s on 16 vCPUs (AMD EPYC).", "G₀W₀ of a doped supercell in our DFT code (80 atoms): 105 s on 16 vCPUs (Intel Xeon)."]}